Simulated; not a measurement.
{"formula": "Cs2KNiF6", "space_group": "I4/mmm", "property": "electric field gradients and quadrupole couplings", "method": {"name": "r²SCAN+U (U = 2.4 eV on Ni)", "program": "our DFT code", "known_error": "In our tests on 74 crystals, none a known magnet or with a U, 83 quadrupole couplings lay typically 10% from the measured ones, but small ones can be far off, and in four salts with nearly degenerate d orbitals Fe's Mössbauer splittings were mostly 1.6 to 3 times too large."}, "notes": ["The gradients are for atoms at rest. Vzz is the tensor's principal value of largest size. A coupling is the size of eQVzz/h, for the isotope's tabulated quadrupole moment Q (Stone, IAEA, INDC(NDS)-0833, 2021). A site's number counts its element's sites in the structure's order.", "The gradient at Ni is less sure than the known error says. In our repeats of gradients over 0.3 × 10²¹ V/m² that passed our other checks, our DFT code's and VASP's sizes differed by over a quarter at 17 of 48 sites of Ni and 12 of 44 of Ir, against 4% of all others.", "The gradients are those of the magnetic state, whose order, uneven filling of the orbitals or slight distortion can give a site a gradient or an asymmetry that the structure's symmetry forbids. Where it makes a site's atoms differ, the largest is given. An NQR line leaves out the hyperfine field of that order, which would split it.", "The remaining notes are on the crystal's structure and ground state.", "In our tests on five chlorides and bromides, the gap in r²SCAN with a U was up to 1.5 eV too narrow. We have tested no fluoride, whose gap may be several eV too narrow.", "r²SCAN+U can choose the wrong magnetic order, or give one to a crystal that really has none.", "With a U, an order of the d orbitals can distort a crystal far more than it really does."], "caution": "The crystal's structure or ground state is in some doubt; see the notes after the results.", "structure": {"cell": {"a": 6.368, "c": 8.756}, "sites": [["Cs", "4d", 0, 0.5, 0.25], ["K", "2a", 0, 0, 0], ["Ni", "2b", 0, 0, 0.5], ["F", "4e", 0, 0, 0.2954], ["F", "8h", 0.2854, 0.2854, 0]], "relaxed_in": "r²SCAN+U (U = 2.4 eV on Ni)", "starting_structure": "a calculated one from the Materials Project"}, "values": {"sites": {"Cs": {"Vzz_1e21_V_per_m2": -1.71, "asymmetry": 0.0, "isotope": "133Cs", "quadrupole_coupling_size_MHz": 0.142, "highest_NQR_line_MHz": 0.03}, "K": {"Vzz_1e21_V_per_m2": 1.17, "asymmetry": 0.0, "Vzz_axis": "along c (towards a neighbouring F)", "isotope": "39K", "quadrupole_coupling_size_MHz": 1.71, "highest_NQR_line_MHz": 0.853}, "Ni": {"Vzz_1e21_V_per_m2": 15.6, "asymmetry": 0.0, "isotope": "61Ni", "quadrupole_coupling_size_MHz": 61.0, "highest_NQR_line_MHz": 30.5}, "F1": {"Vzz_1e21_V_per_m2": 17.4, "asymmetry": 0.0}, "F2": {"Vzz_1e21_V_per_m2": 10.4, "asymmetry": 0.0}}}, "ground_state": {"method": "r²SCAN+U", "program": "our DFT code", "energy_above_hull_meV_per_atom": 0, "magnetic_order": "ferromagnetic", "kind_of_order_is_decided_in_this_method": false}, "notes_on_the_results": {"notes": ["The remaining notes are on the crystal's structure and ground state.", "The crystal's relaxation began in space group Fm-3m with 10 atoms in the primitive cell, and didn't keep that symmetry.", "The magnetic order is undecided, since the lowest states are too close to rank with confidence.", "The electrons with a U may settle in several states, and this is the lowest that a search found in this cell."]}, "run_times": {"this_property": ["Our DFT code, r²SCAN+U single point with electric field gradients (10 atoms, 192 k-points, spin-polarised): 19 s on 4 vCPUs (AMD EPYC)."]}}